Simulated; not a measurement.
{"formula": "Ti4GaN2", "space_group": "Cmcm", "property": "optical response and colour of a metal", "method": {"name": "r²SCAN", "program": "dft", "known_error": "In our tests on 21 metals, its reflectance near 633 nm missed the measured one by 4 percentage points in the median, but by 19 to 28 in copper, TiN and AuAl₂, and in an earlier test by 38 in VN."}, "notes": ["The spectrum is that of independent particles, without local fields or spin–orbit coupling. The free electrons' damping isn't calculated, but taken as 0.1 eV. The transitions between bands are smeared by 0.1 eV, and their lifetimes, which would smooth peaks and dips, are left out.", "A reflectance is a flat surface's at normal incidence, and the colour is that of its mirror reflection in daylight. They and ε are means over polarisations. The film is free-standing and has that mean ε, and the sunlight is AM1.5G. The sphere is far smaller than the wavelength, and a value for a range is a mean over photon energy.", "The lowest plasmon is taken as the first energy at which ε₁ rises through zero with an ε₂ under 2, or under 5 if that zero is sharp. The strongest peak of energy loss can lie far higher. Over 8 eV ε₁ often grazes zero, so the plasmon can be many eV wide, and another zero could have counted. Its energy hasn't been tested against measurement."], "values": {"unscreened_plasma_energy_of_free_electrons_eV": 3.07, "least_unscreened_plasma_energy_over_polarisations_eV": 2.0, "polarisation_of_plasmon_and_onset": "along a", "lowest_plasmon_eV": 16.03, "interband_onset_eV": null, "reflectance_percent": {"450 nm": 49, "550 nm": 48, "633 nm": 50, "650 nm": 51}, "permittivity_at_633_nm": {"ε1": 1.3, "ε2": 17}, "interband_ε2": {"0.5 eV": 54, "0.75 eV": 42, "1 eV": 35, "1.25 eV": 30, "1.5 eV": 23, "2 eV": 17, "3 eV": 14, "5 eV": 8.6}, "colour_CIELAB": {"L*": 75, "a*": 1, "b*": -1, "C*": 1}, "sunlight_absorbed_by_an_opaque_piece_percent": 45, "daylight_through_a_10_nm_film_percent": 27, "width_of_hyperbolic_range_eV": 0.0, "absorption_of_a_small_sphere_in_water_um2_per_um3": {"400 to 700 nm": 15, "700 to 1350 nm": 5.6}, "mean_interband_ε2_from_800_to_2500_nm": 36}, "structure": {"cell": {"a": 3.114, "b": 10.336, "c": 10.742}, "sites": [["Ti", "4a", 0, 0, 0], ["Ti", "4c", 0, 0.4131, 0.25], ["Ti", "8f", 0, 0.2585, 0.6031], ["Ga", "4c", 0, 0.109, 0.25], ["N", "8f", 0, 0.366, 0.0604]], "relaxed_in": "r²SCAN", "starting_structure": "a calculated one from the Alexandria database"}, "ground_state": {"method": "r²SCAN", "program": "dft", "energy_above_hull_meV_per_atom": 31, "magnetic_order": "none"}, "notes_on_the_results": {"notes": ["The free electrons' plasma energy is 3.07 eV (4.3 along a, 2.0 along b and 2.4 along c). The plasmon is given for light polarised along a, where the crystal conducts best. That polarisation's ε₁ first rises through zero at 1.71 eV, but with an ε₂ of 19 that is too damped to count as a plasmon. The lowest zero that is sharp, or has little loss, is the plasmon at 16.03 eV.", "For light polarised along a, the ε₂ of the transitions between bands is already over 1 at 0.3 eV, the lowest energy that is looked at, so no onset is given. A clear window, in which it stays under 1 just above the plasmon, is looked for only where the plasmon lies under 5 eV.", "At 633 nm, depending on the polarisation, it reflects 52% along a, 49% along b and 49% along c, a contrast of 3 points.", "The absorption of a small sphere of it in water has no strong, clear peak between 0.5 and 5 eV, but rises to 52 μm² per μm³ by 5 eV. The sphere's plasmon needs ε₁ near −3.5 and a small ε₂.", "From 0.3 eV, the lowest energy that is looked at, to 1.82 eV, ε₁ is negative for one polarisation and positive for another, and that is the widest of several such stretches. But to count as hyperbolic it has to be larger in size than ε₂ in both, and no such range is 0.05 eV wide. Within that stretch it comes nearest at 0.89 eV, where ε is −10 + 44i along a, 3.6 + 42i along b and 9.1 + 41i along c."]}, "run_times": {"this_property": ["r²SCAN single point with independent-particle optics (14 atoms, 384 k-points, 96 empty bands): 53 min on 4 vCPUs (AMD EPYC)."]}}